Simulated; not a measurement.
{"property": "capture of carriers at a defect's level", "host": "β-Si₃N₄", "formula": "Si3N4", "space_group": "P6_3/m", "defect": "an interstitial Fe", "symbol": "Fe_i", "level": "(-1/-2)", "method": "Every value is calculated by DFT, and not measured, in our plane-wave PAW DFT code. Each is under its method's name: the screened hybrid HSE06; DD-r²SCAN, which is r²SCAN with a share of 1/ε∞ = 0.248 of unscreened exact exchange; the middle-range hybrid HISS; or plain r²SCAN, whose gap is too narrow. The cell has 168 sites, on r²SCAN's lattice, with one mean-value k-point and smooth cutoffs centred on 480 eV (HSE06 and HISS) and 510 eV (DD-r²SCAN and r²SCAN). Each charge's start came from a search of many sites, shapes and spins in r²SCAN and HSE06. HSE06 relaxed those starts. To find two states that a downhill path joins, one charge's structure is then given the other charge and relaxed. Each method relaxed both states at those spins, and followed each along the line through the minima, with closed shells kept unpolarised. Lower electronic states were searched for at both minima's structures, and not at the other points. The points take a looser SCF tolerance than the default, which moved a test's energy by under 0.2 meV. Where the carrier leaves its orbital on the defect, the difference of the two curves is extended as a straight line. Levels have Kumagai and Oba's correction (Phys. Rev. B 89, 195205), and count from that method's own band edges. The ions beyond the cell are added, as a second vibration that a point charge displaces, to the relaxation energies, Huang–Rhys factors, light, barriers and cross-sections. Cross-sections follow Alkauskas, Yan and Van de Walle (Phys. Rev. B 90, 075202), on each method's anharmonic curves. All take HSE06's electron–phonon coupling with the bands within 26 meV of the edge, uncorrected for the cell's charge, and a point charge's Sommerfeld factor at HSE06's harmonic mean mass. That analysis is by our own code. There is no spin–orbit coupling, dispersion term, vibrational entropy or narrowing of the gap by vibrations.", "lab_check": {"result": "This kind missed most of the marks that were set before it was compared with measurements. Only its levels passed. The figures are HSE06's, mostly for Si, Ge and GaN, and no gate oxide or silicon nitride was checked.", "levels": "Passed in HSE06 and DD-r²SCAN, and missed in the other two. 55 of 57 were found, and missed by 0.13 eV on average (10% of the gap), and by up to 0.67. DD-r²SCAN's missed by 0.13, HISS's by 0.18 and r²SCAN's by 0.28. Differences within a host missed by 0.14 eV, which is 90% of their mean size, though those over 0.2 eV had the right sign in 93% of pairs. The only three in oxides (Ga₂O₃ and ZnO) were all about 0.4 eV too shallow (34 to 71% of their depth). HSE06's gaps of GaN and AlN are 8% too narrow, and the other hybrids' 5 to 16% too wide. Oxides' gaps may be further off.", "relaxation_energies": "Missed. 20 were too large by 0.17 eV on average (53% of the measured mean), as an offset and not a factor, and the other hybrids' were larger still. In GaN about 0.07 eV of that comes from how the measured ones are defined. Changes within a host were good to 28%, and those over 0.1 eV had the right sign in 96% of pairs. Ten phonon energies were 37% too low, largely as they leave out the ions beyond the cell.", "light": "Missed. All 16 energies were too low, by 0.45 eV on average (17%; DD-r²SCAN's missed by 12% and HISS's by 11%) and by up to 1.3 in ZnO, though changes over 0.2 eV within a host all had the right sign. Ten widths in GaN were within 11% on average, but their order was unreliable.", "cross_sections": "Missed badly. 30 of 44 got a value. The 16 that release under three times their relaxation energy were off by a median factor of 10, and by up to 10⁵. The other 14 were off by a median factor of about 6,000, and by up to 10¹⁰ or more, nearly all too low, as were all 7 at attractive centres.", "barriers": "Missed. The cross-sections' own had a value for only 11, which missed by 0.02 eV on average, or as much as their size. Of the 16 classical barriers on the curves, 8 were under 0.1 eV, and the rest were 0.12 to 2.3 eV. So a high barrier or a small cross-section here doesn't show that the real capture is slow."}, "known_error": "A random sample, of 69 levels of 25 defects, was repeated in HSE06 in a cell about twice as large, at one k-point. In gaps over 2 eV the levels moved by 0.3% of the gap on average, the relaxation energies by 1.5% of their mean and the barriers by 5% of theirs. In narrower gaps those were 1.3%, 7% and 27%, the last mostly in a few cases. Cross-sections typically moved under twofold, but at worst by over 10⁵ (in Ge). By the later, fuller set of those repeats, about one in nine distances between the minima, and one in seven Huang–Rhys factors, moved by 10% or more. Searching 26 crossings in all coordinates changed their barriers by about 20% of their mean, and lowered 5 by over 0.1 eV. In a small cell, VASP's HSE06 repeated 172 sums of the two relaxation energies to 0.3% of their mean in the wider gaps, and to 0.5% in the narrower. In one more it ended in another electronic state, and was 55% higher. A barrier that rests on an extended curve is rough. Searching 47 defects again, with three times the random moves, found a state that was over 0.1 eV lower at 5 of their 154 stable charges (3%), all in oxides.", "definitions": "Q is the mass-weighted distance along the straight line from the higher charge's minimum (x = 0) to the lower's (x = 1). A charge's relaxation energy is its energy at the other's structure above its own minimum. Its phonon energy is from the cell's curvature along Q about that minimum, and its Huang–Rhys factor counts the phonons in its relaxation. A barrier on the curves is the least classical energy at which the two states meet, with the carrier at its band's edge. Tunnelling or a crossing off the line can make a real activation energy far lower, and a repulsive centre's field adds to it. Marcus's is (released − λ)²/4λ, for the mean relaxation energy λ, where the two are within twofold. A capture is inverted if it releases more than the final charge's relaxation energy. Light's energies are vertical ones, between the level and that band's edge. They're given where they lie in the gap and both charges keep the carrier on the defect, and don't show that it glows. A width is at half height, for a Gaussian. It takes one vibration along the line for all those in the cell, and so is narrower than they would give wherever soft and stiff ones both take part. A cross-section is for direct capture by many phonons alone, into one final structure, and is the coefficient over √(3kT/m), with the density-of-states mass. It leaves out capture through excited or hydrogen-like states, other vibrations, Auger capture and light, so a real one can be far larger. The carrier is taken to be in its band, though many oxides trap holes by themselves. A host's atom between the sites, with an empty site beside it, has sometimes just swung aside by about 1 Å, with its bonds whole. A small v is a vacancy.", "notes_with_values_in_HSE06_unless_they_name_another_method": ["Some of these results are doubtful; see the notes after them."], "band_gap_eV": {"HSE06": 5.77, "DD-r²SCAN": 6.95, "HISS": 6.62, "r²SCAN": 4.99}, "level_above_valence_band_eV": {"HSE06": 5.12, "DD-r²SCAN": 5.87, "HISS": 5.76, "r²SCAN": 4.21}, "distance_between_the_minima_u½Å": {"HSE06": 2.58, "DD-r²SCAN": 1.78, "HISS": 1.89, "r²SCAN": 2.97}, "longest_move_of_an_atom_Å": {"HSE06": 0.42, "DD-r²SCAN": 0.24, "HISS": 0.27, "r²SCAN": 0.3}, "part_of_each_relaxation_energy_from_ions_beyond_the_cell_eV": 0.21, "states": [{"charge": -1, "net_spin_μB": 3, "structure_in_HSE06": "One Si lies between the sites, with 2 N at 1.89 to 1.93 Å and 1 Fe at 2.24 Å. One Fe lies 0.40 Å from a 4-fold site of Si, with 4 N at 1.88 to 2.21 Å and 1 Si at 2.24 Å. Those two atoms are 2.24 Å apart.", "relaxation_energy_eV": {"HSE06": 0.91, "DD-r²SCAN": 0.77, "HISS": 0.75, "r²SCAN": 0.81}, "phonon_energy_meV": {"HSE06": 30, "DD-r²SCAN": 38, "HISS": 35, "r²SCAN": 24}, "Huang_Rhys_factor": {"HSE06": 25.0, "DD-r²SCAN": 16.0, "HISS": 17.0, "r²SCAN": 27.0}}, {"charge": -2, "net_spin_μB": 2, "structure_in_HSE06": "One Si lies between the sites, with 2 N at 1.94 to 2.01 Å and 1 Fe at 2.15 Å. One Fe lies 0.35 Å from a 4-fold site of Si, with 4 N at 1.92 to 2.12 Å and 1 Si at 2.15 Å. Those two atoms are 2.15 Å apart.", "relaxation_energy_eV": {"HSE06": 0.66, "DD-r²SCAN": 0.63, "HISS": 0.64, "r²SCAN": 0.68}, "phonon_energy_meV": {"HSE06": 29, "DD-r²SCAN": 36, "HISS": 34, "r²SCAN": 25}, "Huang_Rhys_factor": {"HSE06": 17.0, "DD-r²SCAN": 13.0, "HISS": 14.0, "r²SCAN": 21.0}}], "electron_capture": {"reaction": "Fe_i(-1) + e⁻ → Fe_i(-2)", "centre": "repulsive", "energy_released_eV": {"HSE06": 0.65, "DD-r²SCAN": 1.08, "HISS": 0.86, "r²SCAN": 0.78}, "barrier_on_the_curves_eV": {"HSE06": 0.0, "HISS": 0.02, "r²SCAN": 0.01}, "Marcus's_barrier_eV": {"HSE06": 0.01, "DD-r²SCAN": 0.05, "HISS": 0.01, "r²SCAN": 0.0}, "emitted_light_eV": {"DD-r²SCAN": 0.46, "HISS": 0.22, "r²SCAN": 0.11}, "absorbed_light_that_frees_the_carrier_eV": {"HSE06": 1.56, "DD-r²SCAN": 1.85, "HISS": 1.61, "r²SCAN": 1.59}, "direct_multiphonon_cross_section_at_300_K_cm²": {"HSE06": 3.4e-17, "DD-r²SCAN": 2.2e-18, "HISS": 1.1e-17}, "its_range_among_the_hybrids_in_decades": 1.2, "in_HSE06": {"coupling_eV_per_u½Å": 0.033, "coupling_taken_at": "Fe_i(-2)", "Sommerfeld_factor_at_300_K": 0.0019, "coefficient_at_300_K_cm³_per_s": 4.7e-10, "cross_section_cm²": {"150 K": 5.4e-18, "450 K": 7.5e-17}, "its_activation_energy_near_300_K_eV": 0.06}}, "hole_capture": {"reaction": "Fe_i(-2) + h⁺ → Fe_i(-1)", "centre": "attractive", "energy_released_eV": {"HSE06": 5.12, "DD-r²SCAN": 5.87, "HISS": 5.76, "r²SCAN": 4.21}, "barrier_rests_on_an_extended_curve_in": "HSE06, HISS and r²SCAN", "barrier_on_the_curves_eV": {"HSE06": "over 2.5", "DD-r²SCAN": "over 2.5", "HISS": "over 2.5", "r²SCAN": "over 2.5"}, "Marcus's_barrier_eV": {"HSE06": "over 2.5", "DD-r²SCAN": "over 2.5", "HISS": "over 2.5", "r²SCAN": "over 2.5"}, "emitted_light_eV": {"HSE06": 4.2, "DD-r²SCAN": 5.1, "HISS": 5.01, "r²SCAN": 3.4}, "its_width_at_0_K_eV": {"HSE06": 0.53, "DD-r²SCAN": 0.53, "HISS": 0.52, "r²SCAN": 0.49}, "absorbed_light_that_frees_the_carrier_eV": {"DD-r²SCAN": 6.49, "HISS": 6.41, "r²SCAN": 4.88}, "doubts_on_the_cross_section": "In HSE06 the capture releases over three times its relaxation energy, where one vibration gives far too little, and other routes usually take over. An attractive centre often captures much faster through its hydrogen-like states.", "direct_multiphonon_cross_section_at_300_K_cm²": {"HSE06": "under 1e-24", "DD-r²SCAN": "under 1e-24", "HISS": "under 1e-24"}, "in_HSE06": {"coupling_eV_per_u½Å": 0.028, "coupling_taken_at": "Fe_i(-1)", "Sommerfeld_factor_at_300_K": 41.0}}, "agreement_between_methods": {"the_level_lies": {"in the gap's upper half": "HSE06, DD-r²SCAN, HISS and r²SCAN"}, "the_lower_barrier_on_the_curves_is": {"the electron's": "HSE06, DD-r²SCAN, HISS and r²SCAN"}, "the_electron's_capture_is": {"not inverted": "HSE06", "inverted": "DD-r²SCAN, HISS and r²SCAN"}, "the_hole's_capture_is": {"inverted": "HSE06, DD-r²SCAN, HISS and r²SCAN"}, "range_of_λ_among_the_hybrids_as_percent_of_its_mean": 12}, "atoms_in_HSE06": {"orbital_that_takes_the_carrier": "By Löwdin's projections at x = 0.5 and one k-point, which can make like atoms differ, it has 88% on Fe1 (mostly d), and 0% on the half of the atoms that is furthest from the defect.", "bonds_and_near_distances_that_change_most_Å_from_-1_to_-2": ["N2–Fe1 2.213 → 2.120", "Si1–Fe1 2.236 → 2.146", "Si1–N4 1.926 → 2.006", "Si1–N2 1.894 → 1.944", "Si2–N6 1.746 → 1.790", "N3–Fe1 1.911 → 1.951"], "columns": "atom | place at x = 0, in Å from the defect's middle | move to x = 1, in Å | moments at x = 0 and 1, in μB | Bader charges likewise", "nearest_atoms": ["Si1 | -1.04 0.32 -0.26 | -0.04 0.02 0.06 | -0.17 -0.21 | 1.21 0.91", "Fe1 | 1.04 -0.32 0.26 | -0.16 -0.03 0.11 | 2.97 2.23 | 0.92 0.62", "N1 | 0.79 0.63 1.86 | 0.41 0.05 0.09 | 0.04 -0.02 | -2.24 -2.28", "N2 | -0.79 -1.54 0.03 | -0.02 -0.04 -0.01 | 0.02 0.00 | -2.37 -2.37", "N3 | 2.34 -1.70 0.05 | -0.05 0.04 0.04 | 0.06 0.04 | -2.27 -2.28", "N4 | 0.42 0.54 -1.49 | 0.04 0.00 0.02 | 0.01 -0.01 | -2.33 -2.32", "Si2 | 3.48 1.80 1.55 | -0.06 -0.03 0.01 | 0.00 0.00 | 3.19 3.17", "N5 | 3.56 0.86 3.01 | 0.11 0.00 0.03 | 0.00 0.00 | -2.39 -2.39", "N6 | 4.90 2.81 1.55 | -0.03 0.01 0.01 | 0.00 0.00 | -2.39 -2.38"]}, "curves_in_HSE06": {"columns": "x | Q in u½Å | the cell's energy in eV above its own minimum, of Fe_i(-1) | of Fe_i(-2). Brackets mark a point that the curve leaves out, as one charge's electrons are changing their state there or before it, and a dash one that wasn't obtained.", "points": ["-1.68 | -4.34 | 2.623 | –", "-1.28 | -3.30 | 1.424 | –", "-0.86 | -2.23 | 0.622 | (1.589)", "-0.45 | -1.16 | 0.157 | 0.913", "0.00 | 0.00 | 0.000 | 0.455", "0.25 | 0.65 | 0.044 | 0.275", "0.50 | 1.29 | 0.173 | 0.135", "0.75 | 1.94 | 0.389 | 0.038", "1.00 | 2.58 | 0.705 | 0.000", "1.50 | 3.86 | 1.693 | 0.209", "1.81 | 4.69 | (2.635) | 0.638", "2.15 | 5.56 | – | 1.427", "2.49 | 6.43 | – | 2.616"]}, "host_crystal": {"primitive_cell_Å": ["0.0000 0.0000 -2.9061", "3.8027 -6.5865 0.0000", "-7.6055 0.0000 0.0000"], "supercell_matrix": [[0, 2, 1], [0, 1, -1], [-4, -1, 0]], "nearest_image_Å": 13.2, "means_over_directions_in_r²SCAN": {"optical_permittivity": 4.02, "static_permittivity": 7.75, "mean_longitudinal_optical_phonon_meV": 130}, "masses_of_one_band_and_valley_in_HSE06": {"electron": {"density_of_states": 0.71, "harmonic_mean": 0.47}, "hole": {"density_of_states": 1.0, "harmonic_mean": 0.96}}}, "notes_on_the_results": {"notes_with_values_in_HSE06_unless_they_name_another_method": ["In Fe_i(-1) the added Fe has taken a site of Si, and the atom between the sites is the Si that it ousted.", "This Fe_i(-2) lies 0.13 eV above the lowest that was found at that charge, and so is metastable. The level between the two charges' lowest states is at 4.99 eV from the valence band's edge.", "In Fe_i(-2) the added Fe has taken a site of Si, and the atom between the sites is the Si that it ousted.", "In DD-r²SCAN and HISS a second electron changes its orbital between the two states, so a real capture probably passes through an excited state.", "In r²SCAN an atom ended over 0.25 Å from its start, so the values are for another structure than HSE06's."]}, "run_times": ["HSE06 relaxation and search for lower electronic states in our DFT code, 4 runs (169 atoms): 27 to 49 s each on one H100.", "HSE06 in our DFT code: both charges' relaxations, the points of both curves, and the searches for lower electronic states (169 atoms): 221 s on one H100.", "HSE06 relaxation of the perfect supercell, and band edges in the primitive cell, in our DFT code (168 atoms): 27 s on one H200.", "HSE06 electron–phonon couplings with the band edges in our DFT code (169 atoms): 158 s on one H100.", "DD-r²SCAN in our DFT code: both charges' relaxations, the points of both curves, and the searches for lower electronic states (169 atoms): 332 s on one H100.", "DD-r²SCAN relaxation of the perfect supercell, and band edges in the primitive cell, in our DFT code (168 atoms): 17 s on one H200.", "HISS in our DFT code: both charges' relaxations, the points of both curves, and the searches for lower electronic states (169 atoms): 325 s on one H100.", "HISS relaxation of the perfect supercell, and band edges in the primitive cell, in our DFT code (168 atoms): 37 s on one H200.", "r²SCAN in our DFT code: both charges' relaxations, the points of both curves, and the searches for lower electronic states (169 atoms): 734 s on 32 vCPUs (AMD EPYC).", "r²SCAN relaxation of the perfect supercell, and band edges in the primitive cell, in our DFT code (168 atoms): 12 s on 32 vCPUs (AMD EPYC)."]}